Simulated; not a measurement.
{"material": "amorphous Zr₀.₈B₀.₂O₁.₆₃N₀.₁₈ on monolayer MoS₂", "family": "amorphous insulators on monolayer channels", "design": {"channel": "MoS2", "host": "Zr", "guest": "B", "share": 0.2, "nitrogen": 0.1}, "what": "band alignment of amorphous Zr₀.₈B₀.₂O₁.₆₃N₀.₁₈ and monolayer MoS₂, as the mean of 16 stacks", "method": "A stack is periodic, with one perfect trigonal prismatic sheet of 12 formula units between the two faces of a film of the insulator. The film was melted and quenched alone by the learned potential PET-MAD, with every mass set to 25 u, and four hydrogens on each face, which extra anions balance (two H₂O in an oxide). Restraints kept it within 21 Å, the anions apart, and each hydrogen on an anion near its face. That potential, with D3's dispersion, laid the sheet on the film and set the stack's height. Then r²SCAN+rVV10 relaxed its atoms for up to about eight steps at Γ, and r²SCAN at one other k-point lined up the sheet and the film's middle by the potentials at their atoms. The insulator's edges are medians over 6 cells of the glass alone, which PET-MAD quenched and r²SCAN relaxed. They are from PBE0 with 1/ε∞ of exact exchange, in one snapshot of PET-MAD's zero-point and 300 K vibrations. The sheet is cut from the 2H crystal, as r²SCAN+rVV10 relaxes that. Its edges are the free sheet's in HSE06, each moved as spin–orbit coupling moves r²SCAN's. The code is our DFT code, but for the crystal, the spin–orbit shifts and the glass's ε∞, which are VASP's. The optical permittivity is from r²SCAN in VASP.", "check_against_measurements": {"summary": "This method failed its check, against 20 barriers for holes by photoemission on MoS₂ and WS₂ of one or more layers. A change of insulator was 1.31 eV off (root mean square), where 0.5 was allowed and predicting no change gives 1.28. The values were 1.0 eV off, and the worst, one each of TiO₂ and ZnO, 2.5 eV. Three changes of channel on silica were 0.95 eV off, against 0.57. Six conduction edges by internal photoemission were from 0.4 eV too low to 1.4 eV too high. These figures are from before hydrogen was tethered to the anions in the melt. The channel's gap, which the barrier for electrons subtracts, is unchecked, as are the density, the permittivity and the bonds.", "properties": {}}, "caveats": ["The barriers rest on the dipoles of the film's faces, which the potential and the assumed amount of hydrogen set, and the standard errors leave that out. The potential feels no long-range field, and nothing keeps a film unpolarised. So a stack's barriers are for the film's middle, between faces whose own can differ by 2 eV. An insulator that is grown on a sheet may meet it quite differently, and its screening of the sheet's gap isn't included.", "A stack has a gap if r²SCAN gives it over 0.3 eV at its one k-point. The others are averaged in, and the mean is unsound if they are the majority.", "By our own rule, a cell is partly crystallised if its cations' strongest Bragg peak is over half a perfect crystal's. Glassy ones have 0.15 to 0.4 of it, and some lie between.", "The hybrid's gaps of these glasses can miss those of real films by about 2 eV either way. Silica's is 9.9 eV against a measured 8.9 (Afanas'ev and Stesmans, 2000).", "The quick quench leaves defects in some films, such as molecules of water, or silicon with under four anions."], "against_photoemission": "This very pair wasn't compared. In the check's ZrO₂ on monolayer MoS₂, the barrier for holes is 1.51 eV below one group's measured value. In the check's ZrO₂ on multilayer MoS₂, the barrier for holes is 0.23 eV above one group's measured value. Those two groups' measurements conflict by about 1.7 eV, once the calculated change with thickness is allowed for. Nitrogen moves the valence edge, and this design may miss by another amount.", "percent_of_stacks_with_a_gap": 100.0, "channel_gap_ev": 2.088, "values": {"electron_barrier_ev": 1.737, "hole_barrier_ev": 1.161, "insulator_gap_ev": 4.986, "density_g_cm3": 4.774, "optical_permittivity": 4.433}, "standard_errors_of_sampling": {"electron_barrier_ev": 0.097, "hole_barrier_ev": 0.103, "insulator_gap_ev": 0.111, "density_g_cm3": 0.068, "optical_permittivity": 0.075}, "standard_deviation_between_stacks_ev": 0.326, "with_the_glass_edges_from": {"r2scan": {"electron_barrier_ev": 1.211, "hole_barrier_ev": 0.405}, "hse06": {"electron_barrier_ev": 1.559, "hole_barrier_ev": 1.008}, "dielectric_dependent_pbe0_at_rest": {"electron_barrier_ev": 1.836, "hole_barrier_ev": 1.31}}, "partly_crystallised_but_counted_with_the_rest": {"stacks": "0 of 16", "cells_of_the_glass": "0 of 6"}, "estimate_for_four_sheets": {"how": "No such stack was calculated. Four free sheets' edges are placed by the potentials at their outermost sheet's atoms, in the monolayer's line-up. They are from a 6×6 k-mesh, which can widen the gap by about 0.1 eV.", "electron_barrier_ev": 1.745, "hole_barrier_ev": 1.701, "channel_gap_ev": 1.541}, "definitions": "The barrier for holes is the channel's valence edge less the insulator's, and that for electrons is the insulator's conduction edge less the channel's. By our own rule, the glass's valence edge passes over one filled level for every 20 anions, which in oxides usually puts it 0.2 to 0.7 eV under the highest, and with nitrogen can put it further. Its conduction edge passes over up to as many empty levels that are spread over fewer than ten atoms.", "run_times": ["r²SCAN and HSE06 on the channel in our DFT code, 2 runs (3 to 12 atoms): 8 to 30 s each on 16 vCPUs (AMD EPYC, Intel Xeon).", "melt, quench and vibrations of the glass with PET-MAD, 6 runs (104 atoms): 1,571 to 3,755 s each on 4 vCPUs (AMD EPYC).", "r²SCAN relaxation of the glass in our DFT code, 6 runs (104 atoms): 183 to 572 s each on 16 vCPUs (AMD EPYC).", "levels of the glass in our DFT code, once with HSE06 and twice with dielectric-dependent PBE0, 6 runs (104 atoms): 199 to 357 s each on 16 vCPUs (AMD EPYC, Intel Xeon).", "melt and quench of the film with PET-MAD, 16 runs (127 atoms): 1,242 to 2,470 s each on 4 vCPUs (AMD EPYC, Intel Xeon).", "relaxation of the sheet on the film with PET-MAD and D3, 16 runs (163 atoms): 419 to 796 s each on 4 vCPUs (AMD EPYC).", "r²SCAN+rVV10 relaxation of the stack in our DFT code, 16 runs (163 atoms): 75 to 118 s each on 16 vCPUs (AMD EPYC, Intel Xeon)."]}